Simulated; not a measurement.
{"formula": "Rb2Zn2AsP", "space_group": "P-6m2", "property": "point defect", "of": {"defect": "Rb vacancy"}, "method": {"name": "DD-RSH-CAM supercell at one k-point, with the atoms held where r²SCAN+rVV10 left them after a search in PBEsol, and corrected for its size", "program": "VASP 6.6.1, with our DFT code for the band gap and the permittivities, and pydefect 0.10.1 for the correction"}, "notes": ["Charges from +1 to −1 were calculated, in a supercell of 54 atoms whose images lie 10.8 Å apart. There, at one mean-value k-point, away from Γ, VASP relaxed five defect structures with PBEsol, and then, with r²SCAN+rVV10, the best at each charge that the defect held. A relaxation stops, often at its first step in the second functional, once it is predicted to gain under 4 meV more in the first or 8 meV in the second, and that gain is counted. One that runs out of steps may have up to 50 meV left. The size correction (after Kumagai and Oba) uses a static permittivity of 6.7 to 13.0 by axis.", "A shallow level's depth isn't the hybrid's own, since the model takes its mass and permittivity from the study in r²SCAN."], "caution": "Some of these results are doubtful; see the notes after them.", "values": {"host_band_gap_eV": 1.42, "stable_charges": [0, -1], "transition_levels": [{"charges": "0/-1", "above_valence_band_eV": 0.05, "below_conduction_band_eV": 1.37, "kind": "shallow acceptor"}]}, "structure": {"cell": {"a": 4.144, "c": 10.777}, "sites": [["Rb", "2g", 0, 0, 0.2472], ["Zn", "1c", "1/3", "2/3", 0], ["Zn", "1f", "2/3", "1/3", 0.5], ["As", "1d", "1/3", "2/3", 0.5], ["P", "1e", "2/3", "1/3", 0]], "relaxed_in": "r²SCAN+rVV10", "starting_structure": "a calculated one from the Open Quantum Materials Database"}, "ground_state": {"method": "r²SCAN+rVV10", "program": "our DFT code", "energy_above_hull_meV_per_atom": 7, "magnetic_order": "none"}, "notes_on_the_results": {"notes": ["VASP then ran DD-RSH-CAM on two of the defect's structures and on the perfect cell, with the atoms held. Those are the states that were stable in r²SCAN or might become so, and the hybrid hasn't tested any other charge. The valence-band top is the perfect cell's highest level, moved by r²SCAN's step from its k-point to the true top, and the gap of 1.4 eV is DD-RSH-CAM's by our DFT code. DD-RSH-CAM's share of exact exchange falls from 100% at short range to 13% at long range, which is the inverse of the crystal's electronic permittivity, and is half way between at 0.4 Å.", "As the Fermi level rises through the gap, the defect's charge goes from 0 to −1. (0/−1) is shallow: no deeper state of its hole was found, and a hydrogen-like model with a calculated band mass of 0.38 free-electron masses binds it by roughly 0.047 eV. No positive state was found to be stable in the gap.", "Counting from the valence-band top, the study from r²SCAN+rVV10's energies, in HSE06's gap of 1.2 eV, has (0/−1) shallow, about 0.047 eV from the valence-band top by a hydrogen-like model.", "At a charge of −1, its 6 nearest Zn (at first 3.58 to 3.63 Å away) move by under 0.05 Å on average, its 3 nearest P (at first 3.58 Å away) move about 0.1 Å outwards, its 3 nearest As (at first 3.63 Å away) move about 0.1 Å outwards, and its 6 nearest Rb (at first 4.14 Å away) move about 0.15 Å inwards.", "In DD-RSH-CAM some of the charge is in a band at a charge of 0, so that state is left out.", "These further numbers aren't settled. A state at a charge of 0 isn't counted, since some of the charge is in a band. If it is counted, then by DD-RSH-CAM's own states, at 0 and −1, (0/−1) lies 0.16 eV above the valence-band top. The energy of so spread a hole depends on the cell. At its one k-point, the perfect crystal's highest filled level lies 0.25 eV below the valence-band top, and the hole gains up to 0.22 eV by exchange with itself.", "The remaining notes are on the crystal's structure and ground state.", "At its size, the gap in r²SCAN+rVV10 is typically 20 to 40% too narrow, by our tests, and can be under half the real one."], "on_the_method": {"known_error": "This sort of defect wasn't checked systematically, but donors' levels deeper than 0.1 eV were 0.4 eV from measured ones on average, and anion vacancies' 0.2 eV."}}, "run_times": {"this_property": ["Our DFT code, r²SCAN DFPT permittivity and Born charges with their ground state (6 atoms, 192 k-points, 3,200-point k-mesh for the density and further k-points of its own for the field's response): 5.5 min on 4 vCPUs (Intel Xeon).", "Our DFT code, RPA@r²SCAN dielectric matrix at one q-point with its ground state (6 atoms, 4 k-points, 669 empty bands, 150 eV screening cutoff): 8 s on 16 vCPUs (Intel Xeon).", "Our DFT code, DD-RSH-CAM single point (6 atoms, 147 k-points): 37 s on 16 vCPUs (Intel Xeon).", "Our DFT code, DD-RSH-CAM's screened stand-in single point with band energies (6 atoms, 147 k-points, bands at 1 k-point): 56 s on 16 vCPUs (Intel Xeon).", "Our DFT code, r²SCAN single point, 2 runs (6 atoms): 12 s (324 k-points) and 13 s (108 k-points) on 4 vCPUs (Intel Xeon).", "Our DFT code, r²SCAN single point with band energies, 3 runs (6 atoms): from 11 s (192 k-points, bands at 3 k-points) to 33 s (192 k-points, bands at 87 k-points) on 4 vCPUs (Intel Xeon), summing to 56 s.", "Our DFT code, HSE06 single point with band energies (6 atoms, 147 k-points, bands at 1 k-point): 38 s on 16 vCPUs (Intel Xeon).", "Our DFT code, r²SCAN DFPT Γ-point phonons, permittivity and Born charges with their ground state (6 atoms, 192 k-points, 3,200-point k-mesh for the density and further k-points of its own for the field's response): 1.7 min on 16 vCPUs (Intel Xeon).", "pydefect, finite-size charge corrections, 5 runs: 2 s each on 4 vCPUs (AMD EPYC), summing to 10 s.", "Its runs, timed or not, include those on the perfect crystal, and the semilocal search for the defect's structures."]}}